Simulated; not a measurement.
{"formula": "Ru2Sb3P", "space_group": "Pm", "property": "refractive index and optical absorption", "method": {"name": "r²SCAN by independent particles, moved to HSE06's gap, without excitons, local fields, phonons or spin–orbit coupling", "program": "dft", "known_error": "In our tests on 54 crystals with direct gaps over 1.2 eV, it missed the refractive index measured below the gap by 3% on average, while Abbe numbers were about a quarter too high, and absorption near the edge was often only half the measured."}, "notes": ["If p, d or f levels of Sb form a band edge, spin–orbit coupling mixes them, which can brighten a weak or forbidden transition, though not one that parity forbids.", "The onsets share the error of HSE06's gap. In our tests on 13 compounds of Ru, Rh or Os without moments, to which it gave under 2.3 eV, HSE06's gap was always wider than the measured one, by 0.35 eV on average.", "Coordinates of k are in the reciprocal axes of the conventional cell."], "caution": "Some of these results are doubtful; see the notes after them.", "structure": {"cell": {"a": 5.785, "b": 3.141, "c": 6.535, "beta": 92.05}, "sites": [["Ru", "1a", 0, 0, 0], ["Ru", "1b", 0.4575, 0.5, 0.4652], ["Sb", "1a", 0.1529, 0, 0.6305], ["Sb", "1a", 0.7867, 0, 0.3438], ["Sb", "1b", 0.6365, 0.5, 0.8585], ["P", "1b", 0.2821, 0.5, 0.1288]], "relaxed_in": "r²SCAN", "starting_structure": "a calculated one from the Open Quantum Materials Database"}, "values": {"refractive_index_at_long_wavelengths": 4.51, "electronic_permittivity": 20.3, "refractive_index_at_589_nm": 4.78, "refractive_index_at_589_nm_by_polarisation": {"along b": 4.47, "at 25° from c": 4.8, "at 23° from a": 5.06}, "birefringence_at_long_wavelengths": 0.679, "birefringence_at_589_nm": 0.591, "abbe_number": null, "onset_of_direct_absorption_at_1_per_μm_eV": 1.0, "onset_above_band_gap_eV": 0.64, "onset_of_direct_absorption_at_10_per_μm_eV": 1.34, "direct_absorption_at_589_nm_per_μm": 23, "efficiency_of_an_ideal_solar_cell_0.5_μm_thick_by_direct_absorption_percent": 5.2}, "ground_state": {"method": "r²SCAN", "program": "dft", "energy_above_hull_meV_per_atom": 88, "magnetic_order": "none"}, "notes_on_the_results": {"notes": ["Every transition is moved up by 0.34 eV, which makes the least direct gap 0.91 eV, as in HSE06. The band gap in HSE06 is 0.36 eV, and without phonons nothing is absorbed between the two.", "The transition across r²SCAN's least direct gap, at a point near k = (0.02, 0.26, −0.31), is weak: its Kane energy 2|p|²/m is 0.07 eV, as a mean over polarisations. The first transition at that point whose mean Kane energy is 1 eV or more lies 2.08 eV higher.", "The polarisations' onsets lie close together: their spread, from where one reaches 1 per μm to where all do, is 0.04 eV.", "Up to 8 eV, the mean ε₂, smoothed by 0.1 eV, has a peak of 27 at 3.9 eV.", "Light of 589 nm lies above the direct gap, so the index there is the real part of a complex one, which we haven't tested and which can change fast with the wavelength. The mean index rises by 0.3066 from 656 to 486 nm, for an Abbe number of 12.3, which doesn't count, since the crystal absorbs at or near those wavelengths.", "Sunlight (AM1.5G) offers 67.6 mA/cm² above the band gap of 0.36 eV, of which a film 500 nm thick on a mirror, with no reflection at its front, absorbs 49.5 by direct transitions. With only the radiative loss of a perfect absorber with that gap, a film's efficiency would be 5.2%. With so indirect a gap a real film also absorbs with a phonon's help, as silicon does, and could be far more efficient.", "Spin–orbit coupling, which is left out, narrows the least direct gap by 0.08 eV, and may move the onsets by as much.", "The remaining notes are on the crystal's structure and ground state.", "In r²SCAN, a gap as narrow as this crystal's is often half the real one, or less."]}, "run_times": {"this_property": ["HSE06 single point with band energies, 3 runs (6 atoms, 150 k-points): from 24 s (bands at 10 k-points) to 32 s (bands at 14 k-points) on 16 vCPUs (AMD EPYC), summing to 83 s.", "r²SCAN single point with independent-particle optics (6 atoms, 270 k-points, 135-point k-mesh for the optics, 75 bands, k·p interpolation between the k-points): 45 s on 4 vCPUs (AMD EPYC).", "r²SCAN single point with independent-particle optics (6 atoms, 270 k-points, 1 k-point for the optics, 20 empty bands): 31 s on 4 vCPUs (AMD EPYC).", "Together these used 27 vCPU-minutes."]}}